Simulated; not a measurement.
{"formula": "Hf2Ni3Zn", "space_group": "P4mm", "property": "electric field gradients and quadrupole couplings", "method": {"name": "r²SCAN", "program": "our DFT code", "known_error": "In our tests on 74 crystals, 83 quadrupole couplings of various elements lay typically 10% from the measured ones, and within 25% four times in five, though small ones can be far off."}, "notes": ["The gradients are for atoms at rest. Vzz is the tensor's principal value of largest size. A coupling is the size of eQVzz/h, for the isotope's tabulated quadrupole moment Q (Stone, IAEA, INDC(NDS)-0833, 2021). A site's number counts its element's sites in the structure's order.", "Spin–orbit coupling is left out, which can move the gradients at and beside Hf. In our tests it moved some heavy elements' by next to nothing, and Bi's in Bi₂Se₃ by over half."], "caution": "Some of these results are doubtful; see the notes after them.", "structure": {"cell": {"a": 3.26, "c": 8.183}, "sites": [["Hf", "1a", 0, 0, 0], ["Hf", "1b", 0.5, 0.5, 0.4688], ["Ni", "1a", 0, 0, 0.3155], ["Ni", "1a", 0, 0, 0.6542], ["Ni", "1b", 0.5, 0.5, 0.143], ["Zn", "1b", 0.5, 0.5, 0.8013]], "relaxed_in": "r²SCAN", "starting_structure": "a calculated one from the Open Quantum Materials Database"}, "values": {"sites": {"Hf1": {"Vzz_1e21_V_per_m2": 3.01, "asymmetry": 0.0, "isotope": "177Hf", "quadrupole_coupling_size_MHz": 245, "highest_NQR_line_MHz": 52.5}, "Hf2": {"Vzz_1e21_V_per_m2": 7.41, "asymmetry": 0.0, "isotope": "177Hf", "quadrupole_coupling_size_MHz": 603, "highest_NQR_line_MHz": 129}, "Ni1": {"Vzz_1e21_V_per_m2": -3.6, "asymmetry": 0.0, "isotope": "61Ni", "quadrupole_coupling_size_MHz": 14.1, "highest_NQR_line_MHz": 7.06}, "Ni2": {"Vzz_1e21_V_per_m2": -1.65, "asymmetry": 0.0, "isotope": "61Ni", "quadrupole_coupling_size_MHz": 6.46, "highest_NQR_line_MHz": 3.23}, "Ni3": {"Vzz_1e21_V_per_m2": -2.88, "asymmetry": 0.0, "isotope": "61Ni", "quadrupole_coupling_size_MHz": 11.3, "highest_NQR_line_MHz": 5.63}, "Zn": {"Vzz_1e21_V_per_m2": -1.78, "asymmetry": 0.0, "Vzz_axis": "along c (along its bonds to Hf and Ni)", "isotope": "67Zn", "quadrupole_coupling_size_MHz": 5.25, "highest_NQR_line_MHz": 1.57}}}, "ground_state": {"method": "r²SCAN", "program": "our DFT code", "energy_above_hull_meV_per_atom": 72, "magnetic_order": "none"}, "notes_on_the_results": {"notes": ["The gradient at Ni1, Ni2 and Ni3 is less sure than the known error says. In our repeats of gradients over 0.3 × 10²¹ V/m² that passed our other checks, our DFT code's and VASP's sizes differed by over a quarter at 17 of 48 sites of Ni and 12 of 44 of Ir, against 4% of all others.", "At Hf1, Hf2, Ni1, Ni2 and Ni3, a coarser mesh of k-points may change the gradient by up to a quarter, or by 0.04 × 10²¹ V/m² where it is small."]}, "run_times": {"this_property": ["Our DFT code, r²SCAN single point with electric field gradients (6 atoms, 4,536 k-points): 27 s on 16 vCPUs (AMD EPYC).", "Our DFT code, r²SCAN single point with electric field gradients (6 atoms, 2,250 k-points): 53 s on 4 vCPUs (AMD EPYC).", "Together these used 11 vCPU-minutes."]}}